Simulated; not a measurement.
{"formula": "TaNiVS4", "space_group": "Imma", "property": "relaxed structure and formation energy", "method": {"name": "r²SCAN", "program": "dft", "known_error": "On magnetic metals in our tests, it missed measured formation enthalpies by 0.08 eV per atom and volumes by 2% on average. Its competing phases and elements may have used any of our builds. Put on one zero, their energies agreed within 0.13 meV per atom in nine of ten, but about one magnetic run in fifty ended in another state."}, "notes": ["A learned potential took the relaxation's first steps, and DFT finished it. No distortion of lower symmetry was looked for, except any that an order of spins or orbitals brings, so the crystal may be unstable against one.", "The values with spin–orbit coupling rest on a further run, with no atom moved and the spins started along c. All the others leave it out.", "The hull is built from a list of measured and predicted phases of these elements, in the same method. Most of those were relaxed by a learned potential and then loosely by DFT, which in a few left the potential's cell as it was.", "In our tests the cohesive energies of 22 transition metals missed by 0.4 eV per atom on average, and a compound carries its elements' errors in proportion.", "The states at the Fermi level are averaged over about 0.1 eV.", "A label such as S1 counts that element's sites, in the structure's order.", "Our list of phases has no other structure of this formula, so none was compared.", "Without a U, r²SCAN can turn an insulating sulfide or selenide with moments into a metal, as r²SCAN did GaV₄S₈ in our tests, though most such metals had no gap in HSE06 either.", "r²SCAN can give a metal moments that are too large, or that the real one lacks, and can choose the wrong order."], "values": {"formation_energy_eV_per_atom": -1.029, "energy_above_hull_meV_per_atom": 56, "cohesive_energy_eV_per_atom": 5.19, "band_gap_eV": 0.0, "states_at_fermi_level_per_eV_per_atom": 0.31, "unenhanced_sommerfeld_coefficient_mJ_per_K2_per_mol_of_atoms": 0.74, "density_g_per_cm3": 5.75, "volume_Å3_per_atom": 17.28, "magnetic_order": "ferrimagnetic", "kind_of_order_is_decided_in_this_method": true, "net_moment_μB_per_formula_unit": 1.7, "formation_energy_with_spin_orbit_eV_per_atom": -1.027, "band_gap_with_spin_orbit_eV": 0.0, "states_at_fermi_level_with_spin_orbit_per_eV_per_atom": 0.32, "dimensions_of_bonding": 3, "is_polar": false, "nearest_neighbours_Å": {"Ni–S": 2.17, "Ta–S": 2.44, "V–S": 2.44}, "neighbours": {"Ni": "4 S (2 at 2.17 and 2 at 2.19 Å) [NiS₄ tetrahedron, angles 107 to 116°]", "Ta": "6 S (2 at 2.44 and 4 at 2.48 Å) [TaS₆ octahedron]", "V": "6 S at 2.44 Å [VS₆ octahedron, angles 85 to 95°]", "S1": "1 Ni at 2.19 Å, 1 V at 2.44 Å and 2 Ta at 2.48 Å", "S2": "1 Ni at 2.17 Å, 2 V at 2.44 Å and 1 Ta at 2.44 Å"}, "shortest_distances_of_other_pairs_Å": {"Ta–V": 3.47, "Ta–Ta": 3.49, "V–V": 3.6, "Ni–Ta": 3.99}, "lowest_mixture_of_other_formulas": [{"formula": "Ta3VS6", "space_group": "P6_322", "share_of_atoms": 0.42, "formation_energy_eV_per_atom": -1.354, "structure_is_from": "the Materials Project"}, {"formula": "NiS", "space_group": "P6_3/mmc", "share_of_atoms": 0.235, "formation_energy_eV_per_atom": -0.486}, {"formula": "V3S4", "space_group": "C2/m", "share_of_atoms": 0.235, "formation_energy_eV_per_atom": -1.304, "structure_is_from": "the Materials Project"}, {"formula": "Ta2Ni3S8", "space_group": "Pbam", "share_of_atoms": 0.109, "formation_energy_eV_per_atom": -0.871, "structure_is_from": "the Materials Project"}], "energy_above_that_mixture_meV_per_atom": 56}, "structure": {"cell": {"a": 6.981, "b": 7.204, "c": 9.62}, "sites": [["Ni", "4e", 0, 0.25, 0.6234], ["Ta", "4c", 0.25, 0.25, 0.25], ["V", "4a", 0, 0, 0], ["S", "8h", 0, -0.0059, 0.7461], ["S", "8i", 0.2359, 0.25, 0.9963]], "relaxed_in": "r²SCAN", "before_relaxation": {"source": "a calculated one from the Alexandria database", "space_group": "Imma", "cell": {"a": 6.906, "b": 7.071, "c": 9.829}, "sites": [["Ni", "4e", 0, 0.25, 0.6242], ["Ta", "4c", 0.25, 0.25, 0.25], ["V", "4a", 0, 0, 0], ["S", "8h", 0, 0.0013, 0.7527], ["S", "8i", 0.241, 0.25, 0.9992]]}}, "notes_on_the_results": {"notes": ["Through its 4 S, Ni shares corners with 6 Ta and 6 V. Through its 6 S, Ta shares edges with 2 Ta and 4 V, and corners with 6 Ni. Through its 6 S, V shares edges with 4 Ta and 2 V, and corners with 6 Ni.", "The formation energy is relative to ferromagnetic fcc Ni, bcc Ta, bcc V and orthorhombic S₈."]}, "run_times": {"relaxation_and_ground_state": ["The learned potential PET-OMat, first guess at the structure, which DFT may not use (14 atoms): 10 s on 4 vCPUs (AMD EPYC).", "r²SCAN single point (14 atoms, 48 k-points, spin-polarised): 44 s on 4 vCPUs (Intel Xeon).", "r²SCAN single point (14 atoms, 192 k-points, spin-polarised, light settings): 25 s on 16 vCPUs (AMD EPYC).", "r²SCAN relaxation, 4 runs (spin-polarised): from 31 s (14 atoms, 192 k-points, 8 steps) to 4.5 min (56 atoms, 48 k-points, 13 steps) on 16 vCPUs (AMD EPYC), summing to 6.8 min.", "r²SCAN single point (14 atoms, 192 k-points, light settings): 21 s on 4 vCPUs (Intel Xeon).", "r²SCAN single point, 30 runs (spin-polarised): from 10 s (14 atoms, 192 k-points, light settings) to 2.2 min (56 atoms, 98 k-points) on 16 vCPUs, summing to 18 min.", "r²SCAN single point with band energies (14 atoms, 7×7×7 k-mesh, bands at 176 k-points, spin-polarised): 25 s on 16 vCPUs (AMD EPYC).", "r²SCAN single point with density of states (14 atoms, 75 k-points, 600-point k-mesh for the density of states, spin-polarised): 15 s on 16 vCPUs (AMD EPYC).", "r²SCAN+SOC single point with density of states (14 atoms, 75 k-points, 600-point k-mesh for the density of states): 42 s on 16 vCPUs (AMD EPYC).", "Together these used 7.1 vCPU-hours."]}}